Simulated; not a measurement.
{"formula": "KH5", "space_group": "Imm2", "property": "refractive index and optical absorption", "method": {"name": "r²SCAN by independent particles, moved to HSE06's gap, without excitons, local fields, phonons or spin–orbit coupling", "program": "dft", "known_error": "In our tests on 54 crystals with direct gaps over 1.2 eV, it missed the refractive index measured below the gap by 3% on average, while Abbe numbers were about a quarter too high, and absorption near the edge was often only half the measured."}, "notes": ["Coordinates of k are in the reciprocal axes of the conventional cell.", "The remaining notes are on the crystal's structure and ground state.", "The gap in r²SCAN is typically 20 to 30% too narrow, by our tests."], "structure": {"cell": {"a": 4.944, "b": 5.065, "c": 5.642}, "sites": [["K", "2a", 0, 0, 0], ["H", "2b", 0, 0.5, 0.1843], ["H", "2b", 0, 0.5, 0.3181], ["H", "2b", 0, 0.5, 0.7767], ["H", "4c", 0.0762, 0, 0.4762]], "relaxed_in": "r²SCAN", "starting_structure": "a calculated one from the Alexandria database"}, "values": {"refractive_index_at_long_wavelengths": 1.59, "electronic_permittivity": 2.52, "refractive_index_at_589_nm": 1.63, "refractive_index_at_589_nm_by_polarisation": {"along a": 1.66, "along b": 1.52, "along c": 1.71}, "birefringence_at_long_wavelengths": 0.165, "birefringence_at_589_nm": 0.197, "abbe_number": 18, "onset_of_direct_absorption_at_1_per_μm_eV": 4.51, "onset_above_band_gap_eV": 0.45, "onset_of_direct_absorption_at_10_per_μm_eV": 4.6, "direct_absorption_at_589_nm_per_μm": 0, "efficiency_of_an_ideal_solar_cell_0.5_μm_thick_by_direct_absorption_percent": 0.0}, "ground_state": {"method": "r²SCAN", "program": "dft", "energy_above_hull_meV_per_atom": 47, "magnetic_order": "none"}, "notes_on_the_results": {"notes": ["Every transition is moved up by 0.62 eV, which makes the least direct gap 4.51 eV, as in HSE06. The band gap in HSE06 is 4.06 eV, and without phonons nothing is absorbed between the two.", "The transition across r²SCAN's least direct gap, at a point near k = (0.17, 0.73, 0), is allowed: its Kane energy 2|p|²/m is 2.55 eV, as a mean over polarisations (1.9 along a, 0.59 along b and 5.1 along c).", "The polarisations' onsets lie close together: their spread, from where one reaches 1 per μm to where all do, is 0.01 eV.", "Up to 12 eV, the mean ε₂, smoothed by 0.1 eV, has 5 peaks, of which the lowest in energy and the most prominent are 4.5 at 5.5 eV, 3.0 at 6.7 eV, 0.52 at 9.6 eV and 1.9 at 11.5 eV.", "The onsets share the error of HSE06's gap. In our tests on crystals other than halides to which it gave 4 to 6 eV, HSE06 missed 14 measured band gaps by 0.4 eV on average, nearly always too narrow, and 28 edges of absorption by as much, either way.", "The remaining notes are on the crystal's structure and ground state.", "The crystal's relaxation began in space group Cm with 6 atoms in the primitive cell, and ended within 0.03 Å of the higher symmetry of space group Imm2."]}, "run_times": {"this_property": ["HSE06 single point with band energies (6 atoms, 4×4×4 k-mesh, bands at 4 k-points): 6 s on 16 vCPUs (Intel Xeon).", "r²SCAN single point with independent-particle optics (6 atoms, 6×6×6 k-mesh, 24 bands, k·p interpolation between the k-points): 19 s on 4 vCPUs (Intel Xeon).", "r²SCAN single point with independent-particle optics (6 atoms, 6×6×6 k-mesh, 1 k-point for the optics, 11 empty bands): 8 s on 4 vCPUs (Intel Xeon).", "Together these used 3.4 vCPU-minutes."]}}